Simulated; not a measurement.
{"material": "amorphous Sb₁₆Te₆₄Se₂₀", "nominal_atomic_percent": {"Sb": 16.0, "Se": 20.0, "Te": 64.0}, "how_its_cells_were_made": "A learned potential (a NEP) cooled 6 melts of about 100 atoms (starting temperature 1200 K) at 0.7 K/ps, under 0.3 GPa, and another, PET-MAD, annealed them. VASP, in r²SCAN+rVV10 without spin, then relaxed each glass's atoms and volume at 0 K. The melts were cooled under a load, which was chosen to bring six trial glasses near their measured densities. So fast a quench leaves more disorder than a real glass has, and the composition may really crystallise or unmix.", "cells": 6, "density": {"method": "The volume that VASP's r²SCAN+rVV10 gave after the learned potential's quench.", "known_error": "It was about 4% under the measured density in 32 chalcogenide glasses and films.", "g_per_cm3": 5.64}, "thermal_conductivity": {"method": "Calculated by the harmonic theory of Allen and Feldman, in r²SCAN+rVV10 without spin, by our plane-wave PAW DFT code. That relaxed each cell's atoms again at its volume, to 0.003 eV/Å, and found its force constants by perturbation theory, at 300 eV and Γ. They were interpolated to 4×4×4 wavevectors, with the long-ranged forces of the Born charges. Those forces are left out in cells 1, 2, 3, 4 and 6, where the filled and empty levels at that k-point, which may be a defect's, lie within 0.5 eV, and the levels there are smeared by 0.05 eV. A mode's diffusivity sums its couplings to the others by the heat flux, and we gave that sum's delta function a Gaussian's standard deviation of 0.26 to 0.28 meV, which is four spacings of the lower half of the modes. The modes have Bose–Einstein statistics, and the structure is frozen at every temperature. Anharmonicity, the long free paths of sound waves, any electrons' heat and a film's interfaces are left out.", "known_error": "It usually reads low, and it failed its check on changes. For about 35 chalcogenide glasses and films at room temperature, it gave a median of about 0.75 of the measured value, and 0.6 to 1.15 for eight in ten. Most bulk selenides read about 0.7, as did Ge₂Sb₂Te₅, the best-measured film, while one laboratory's films and two Te-rich glasses mostly read high. It followed the changes among bulk Ge–Ga–Se glasses, but among like tellurides it did worse than assuming none. Other temperatures are unchecked, and many such glasses soften or crystallise below 600 K.", "numerical_tests": "In tests on about ten chalcogenide cells, another k-point moved the value at 300 K by up to 4%, and the recommended 500 eV by about 1% at most. Leaving out the Born charges' forces lowered it by 2 to 6%. VASP's force constants, with our own sum, gave 7% more in one cell. Twice the atoms moved GeSe₂'s by −1 ± 3%.", "cautions": ["Some of these results are doubtful; see the notes after them."], "at_300_k_w_per_m_k": 0.151, "its_standard_error_over_the_cells": 0.005, "by_cell_at_300_k_w_per_m_k": {"1": 0.149, "2": 0.139, "3": 0.142, "4": 0.154, "5": 0.151, "6": 0.172}, "thermal_diffusivity_at_300_k_mm2_per_s": 0.129, "by_temperature_w_per_m_k": {"100 K": 0.142, "150 K": 0.148, "200 K": 0.15, "250 K": 0.151, "300 K": 0.151, "400 K": 0.152, "500 K": 0.152, "600 K": 0.152}, "notes_on_the_results": {"cautions": ["In cells 2, 3, 4 and 6, some interpolated modes away from Γ are imaginary, and are left out.", "In cell 2, halving or doubling the Gaussian changes the value at 300 K by 12%.", "In cell 2, halving or doubling the Gaussian changes the value at 100 K by 13%."]}}, "minimum_thermal_conductivity": {"method": "Cahill and Pohl's formula, for comparison, with the speeds of sound from Voigt's averages of VASP's r²SCAN+rVV10 elastic constants. For those a learned potential proposed how the ions follow a strain.", "known_error": "It reads high. For about 35 chalcogenides, the value at 300 K was a median 1.3 times the measured one, and 1.1 to 2.1 for eight in ten. Such cells' Young's moduli average about 14% under the measured ones, so the speeds are probably a little low.", "longitudinal_and_transverse_speeds_km_per_s": [2.17, 1.15], "at_300_k_w_per_m_k": 0.23, "at_high_temperature_w_per_m_k": 0.23}, "thermodynamics": {"method": "Our harmonic sums over the same r²SCAN+rVV10 modes of our DFT code, at constant volume.", "known_error": "They weren't checked against measurements. They leave out anharmonicity, expansion, the glass transition and the configurational entropy.", "heat_capacity_j_per_g_k": {"100 K": 0.178, "150 K": 0.196, "200 K": 0.203, "250 K": 0.206, "300 K": 0.208, "400 K": 0.21, "500 K": 0.211, "600 K": 0.212}, "vibrational_entropy_at_300_k_j_per_k_and_mole_of_atoms": 50.0, "zero_point_energy_mev_per_atom": 17.5}, "vibrations": {"method": "Our sums over the same harmonic r²SCAN+rVV10 modes and Allen–Feldman diffusivities of our DFT code, with the cells pooled. A participation ratio is 1 where all atoms share a mode's energy equally.", "known_error": "They weren't checked against measurements. In four cells of various glasses, VASP's wavenumbers agreed within about 5 cm⁻¹ (root mean square). So small a cell describes the lowest band poorly, and overstates a localised mode's participation ratio.", "columns": ["per cent of the modes", "their mean diffusivity in mm²/s", "per cent of the conductivity at 300 K", "their mean participation ratio at Γ", "per cent of the infrared intensity at Γ, by the Born charges of cell 5"], "by_wavenumber_per_cm": {"0 to 20": [4.0, 0.48, 15.1, 0.46, 1.5], "20 to 40": [13.1, 0.264, 27.4, 0.5, 5.8], "40 to 60": [16.1, 0.182, 23.2, 0.49, 7.7], "60 to 80": [15.4, 0.129, 15.6, 0.43, 18.0], "80 to 100": [11.7, 0.088, 8.0, 0.33, 14.8], "100 to 120": [7.7, 0.054, 3.2, 0.21, 9.6], "120 to 140": [8.0, 0.05, 3.1, 0.19, 17.7], "140 to 160": [9.0, 0.04, 2.8, 0.19, 10.6], "160 to 180": [6.5, 0.021, 1.0, 0.13, 5.5], "180 to 200": [4.4, 0.011, 0.3, 0.07, 4.9], "200 to 220": [3.5, 0.006, 0.1, 0.05, 3.2], "220 to 240": [0.5, 0.003, 0.0, 0.04, 0.6], "240 to 260": [0.1, 0.0, 0.0, 0.02, 0.0]}}, "run_times": ["r²SCAN+rVV10 relaxation, perturbation theory and Allen–Feldman sums in our DFT code, 5 runs (100 atoms): 3,253 to 4,305 s each on 16 vCPUs (AMD EPYC).", "r²SCAN+rVV10 relaxation, perturbation theory with a field and Allen–Feldman sums in our DFT code (100 atoms): 2,389 s on 16 vCPUs (AMD EPYC)."]}